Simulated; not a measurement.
{"material": "amorphous SiO₂/largely crystalline HfO₂ with an oxide layer of 75% Ta and 25% Be", "family": "dipole layers between amorphous silica and largely crystalline hafnia", "design": {"dopant": "Ta", "codopant": "Be", "share": 25}, "added_cations_1e14_per_cm2": {"Be": 1.81, "Ta": 5.44}, "method": "Learned potentials made this structure. NEP89 quenched the two films, and PET-MAD relaxed them, and then, with every mass set to 25 u, melted the middle of the stack at 5000 K, held it at 3200 K for 4.5 ps, cooled it to 1400 K in 9 ps and then to 100 K, and relaxed it. r²SCAN at 500 eV (PAW, Γ point, dipole correction) then relaxed it for up to 12 steps, towards 0.12 eV/Å. Atoms tagged 0 stayed where the potentials put them, and those tagged 2 moved as one body. The undoped stacks' and crystalline oxides' values were calculated beforehand in the DFT code, with the same PAW files. A threshold shift is the vacuum step of a blank, which is the same stack with a layer of HfO₂, less this stack's.", "check_against_measurements": "This method missed its check: for six elements, differences between mean shifts were 0.32 V off, where 0.25 was allowed and predicting no change gives 0.44. That supports a large change's direction, and not its size. The other quantities are unchecked. No measured shift was compared for Be.", "limits": "There is no silicon channel, gate metal or fixed charge, and the layer was put at the interface by hand. The potentials have no explicit long-range electrostatics. PET-MAD's energies favour large dipoles more than r²SCAN's do, so it probably exaggerates differences between layers. The slab's free faces can set its gap. The melt's height is fixed by an assumed volume for each oxide, which the added thickness mostly repeats.", "note": "This is one small glass. Its step scatters from glass to glass by 0.6 to 1.2 V, depending on the layer, so only the mean of many is a prediction. A state's shares are as the DFT code divides it among the atoms, and another division would give other shares.", "zero_of_the_shifts": "The blank only adds HfO₂ to HfO₂, which should shift nothing, yet its vacuum step lies 0.26 ± 0.05 V from that of the stack with no layer, for an unknown cause. So the zero of these shifts is unsure by about that much, and those from the blank were mostly more negative than the measured ones. This layer's mean shift is negative from the blank and positive from the stack with no layer, so the calculation doesn't show which way it moves a threshold.", "threshold_shift_of_all_cells_V": {"mean": -0.051, "standard_error": 0.069, "cells": 128, "mean_from_the_stack_with_no_layer": 0.214}, "r2SCAN": {"vacuum_step_hafnia_less_silica_eV": -3.921, "slab_gap_eV": 1.532, "highest_filled_state_shares": {"O": 0.94, "Si": 0.06, "Hf": 0.0, "Be": 0.0, "Ta": 0.0}, "lowest_empty_state_shares": {"O": 0.41, "Si": 0.0, "Hf": 0.57, "Be": 0.0, "Ta": 0.02}, "threshold_shift_V": 2.556, "largest_force_left_eV_per_angstrom": 0.473, "dopants": {"Be": {"effective_coordination_number": 3.26, "oxygen_bond_angstrom": 1.62, "share_of_its_oxygens_on_Si": 0.43, "share_of_its_oxygens_on_Hf": 0.43}, "Ta": {"effective_coordination_number": 4.78, "oxygen_bond_angstrom": 1.928, "share_of_its_oxygens_on_Si": 0.23, "share_of_its_oxygens_on_Hf": 0.58}}, "Si_O_Si_bridges": 45, "oxygens_on_one_Si": 7, "O_O_bonds": 0}, "structure_from_the_learned_potentials": {"cell_angstrom": [10.5, 10.5, 29.0], "elements": "O O O O O Si Si O Si Si Si Si O O O O O O Si O O O Si O Si Si O Si Si O O O O O O Si O O O O Si O O O O Si Si Si O O O Si Si Si O O O O O O O Si O O O Si O O Si Si O O Hf O O O Hf Hf O O O O Hf O O Hf O O Hf O Hf O O O Hf O O O O O Hf Hf O O O O O O O Hf O O O O O O O Hf Hf Hf Hf O O O O O Hf O O Hf Hf O O Hf Hf O O Hf Hf O Hf Hf O O Be Ta Ta Ta O O O Ta O Ta O Ta O O O O O O O O O Be O O O", "tags": "0001110111010010110000111011001110100011000101001010110000100111100011111221121121211121112222111222211222222112111211222111222222121121121112211111111111111111111111111", "positions_angstrom": [[0.65, 7.372, 8.5], [7.923, 1.244, 8.729], [8.606, 9.774, 5.716], [1.656, 4.141, 15.125], [6.556, 8.263, 10.341], [7.636, 7.142, 9.817], [7.054, 9.508, 6.159], [7.33, 5.893, 10.81], [8.51, 2.699, 9.029], [5.912, 5.571, 11.505], [3.577, 5.791, 7.091], [6.095, 8.387, 11.883], [9.646, 9.429, 8.024], [1.666, 3.479, 5.164], [9.086, 7.695, 10.026], [0.365, 2.667, 7.262], [8.346, 0.743, 14.089], [2.022, 5.776, 11.059], [6.63, 6.561, 6.894], [2.725, 1.775, 6.786], [2.504, 6.864, 6.492], [7.392, 6.573, 8.339], [2.347, 1.126, 12.429], [1.15, 1.21, 11.378], [7.085, 2.98, 11.733], [6.426, 0.661, 8.466], [5.482, 0.491, 9.744], [8.802, 2.311, 14.035], [10.016, 9.482, 6.456], [9.395, 3.806, 5.391], [9.992, 2.306, 9.635], [10.41, 2.347, 14.143], [5.074, 9.626, 11.999], [0.58, 0.2, 6.272], [6.273, 1.586, 11.933], [1.262, 1.297, 7.275], [8.175, 3.65, 7.704], [7.003, 2.709, 5.465], [7.55, 3.275, 10.218], [4.704, 5.244, 10.464], [0.353, 3.848, 6.115], [1.536, 0.612, 8.704], [5.041, 6.431, 7.183], [3.69, 1.171, 11.57], [3.737, 4.37, 6.345], [2.028, 7.438, 11.257], [5.783, 1.675, 5.774], [3.136, 2.977, 5.78], [8.433, 2.903, 12.603], [4.432, 2.27, 5.047], [2.244, 10.423, 13.598], [7.929, 3.869, 6.118], [3.303, 5.922, 10.018], [0.391, 0.937, 9.954], [6.676, 9.743, 7.731], [6.801, 7.912, 5.989], [5.627, 1.62, 7.409], [6.175, 0.134, 5.332], [5.569, 6.917, 12.403], [0.434, 5.36, 6.732], [0.163, 8.031, 6.039], [10.295, 8.611, 9.405], [10.002, 10.146, 10.183], [4.443, 0.48, 15.522], [3.428, 7.542, 10.36], [0.928, 6.899, 6.945], [2.892, 5.455, 8.522], [7.207, 5.324, 6.007], [5.154, 0.593, 11.307], [1.41, 2.578, 14.636], [2.394, 2.458, 13.372], [2.106, 7.75, 12.882], [5.996, 0.488, 16.537], [1.503, 0.107, 21.94], [10.247, 8.212, 23.95], [5.268, 0.241, 18.452], [8.433, 3.718, 17.111], [3.25, 1.523, 22.424], [8.487, 5.303, 18.77], [10.323, 1.168, 20.375], [6.752, 0.154, 23.895], [4.818, 7.786, 18.599], [10.248, 6.772, 22.427], [9.725, 5.179, 16.464], [3.258, 1.655, 20.25], [9.043, 4.145, 20.165], [4.999, 7.886, 22.136], [3.062, 9.411, 19.919], [1.189, 10.055, 19.986], [10.124, 2.511, 16.848], [5.0, 9.36, 23.525], [8.511, 5.358, 21.941], [3.25, 0.154, 23.896], [8.496, 7.884, 22.139], [2.044, 2.828, 18.954], [10.32, 9.897, 15.528], [1.586, 4.462, 17.799], [6.746, 8.212, 23.953], [4.999, 2.638, 22.133], [6.751, 5.403, 23.896], [5.0, 4.109, 23.524], [1.565, 5.694, 19.633], [6.668, 6.681, 20.329], [10.252, 5.403, 23.9], [3.25, 5.405, 23.898], [3.25, 8.214, 23.951], [8.511, 0.106, 21.941], [1.502, 5.357, 21.941], [10.252, 0.152, 23.898], [8.453, 7.524, 19.576], [0.466, 3.858, 19.908], [8.5, 2.635, 22.138], [3.179, 6.715, 20.358], [5.318, 7.602, 15.905], [6.413, 2.456, 17.106], [1.499, 7.885, 22.14], [1.796, 1.39, 15.716], [4.875, 5.771, 19.698], [3.248, 6.774, 22.425], [6.747, 6.774, 22.427], [1.5, 9.359, 23.526], [5.778, 4.003, 19.224], [8.504, 2.675, 18.974], [9.931, 9.104, 19.761], [5.004, 0.111, 21.94], [10.252, 2.962, 23.948], [8.5, 9.358, 23.526], [6.748, 2.964, 23.949], [1.502, 2.635, 22.136], [1.502, 4.108, 23.525], [8.498, 0.436, 19.723], [3.252, 2.963, 23.95], [6.74, 1.408, 20.36], [5.075, 2.157, 19.492], [6.749, 1.525, 22.425], [10.22, 6.504, 20.306], [7.201, 9.558, 15.815], [8.503, 4.109, 23.525], [5.047, 9.27, 19.848], [6.793, 5.167, 16.573], [3.542, 7.554, 16.84], [10.251, 1.522, 22.424], [5.001, 5.359, 21.939], [3.863, 2.704, 17.827], [2.944, 0.152, 15.208], [1.195, 8.698, 14.222], [8.456, 9.353, 14.234], [0.079, 0.732, 16.854], [0.591, 7.202, 15.231], [8.224, 7.39, 14.818], [1.377, 0.718, 18.304], [5.117, 3.984, 16.95], [8.003, 7.682, 17.685], [7.084, 7.089, 16.201], [10.076, 8.927, 13.288], [0.984, 5.698, 16.361], [7.23, 9.249, 19.842], [2.903, 6.161, 15.57], [2.577, 9.076, 15.769], [0.925, 8.388, 10.682], [4.316, 5.544, 17.703], [9.012, 0.257, 17.796], [1.666, 6.925, 17.84], [4.39, 3.974, 15.289], [3.115, 4.278, 19.869], [3.12, 4.756, 15.016], [7.321, 8.905, 12.846], [8.105, 3.102, 15.234], [6.147, 4.187, 12.31]]}, "structure_after_r2SCAN": {"cell_angstrom": [10.5, 10.5, 29.0], "elements": "O O O O O Si Si O Si Si Si Si O O O O O O Si O O O Si O Si Si O Si Si O O O O O O Si O O O O Si O O O O Si Si Si O O O Si Si Si O O O O O O O Si O O O Si O O Si Si O O Hf O O O Hf Hf O O O O Hf O O Hf O O Hf O Hf O O O Hf O O O O O Hf Hf O O O O O O O Hf O O O O O O O Hf Hf Hf Hf O O O O O Hf O O Hf Hf O O Hf Hf O O Hf Hf O Hf Hf O O Be Ta Ta Ta O O O Ta O Ta O Ta O O O O O O O O O Be O O O", "tags": "0001110111010010110000111011001110100011000101001010110000100111100011111221121121211121112222111222211222222112111211222111222222121121121112211111111111111111111111111", "positions_angstrom": [[0.65, 7.372, 8.5], [7.923, 1.244, 8.729], [8.606, 9.774, 5.716], [1.808, 4.401, 14.964], [6.484, 8.272, 10.227], [7.64, 7.182, 9.786], [7.054, 9.508, 6.159], [7.353, 5.963, 10.831], [8.529, 2.696, 9.019], [5.92, 5.628, 11.48], [3.577, 5.791, 7.091], [6.063, 8.423, 11.767], [9.646, 9.429, 8.024], [1.666, 3.479, 5.164], [9.078, 7.748, 10.04], [0.365, 2.667, 7.262], [8.591, 0.683, 13.677], [2.111, 5.872, 11.102], [6.63, 6.561, 6.894], [2.725, 1.775, 6.786], [2.504, 6.864, 6.492], [7.392, 6.573, 8.339], [2.458, 1.319, 12.33], [1.242, 1.231, 11.321], [7.16, 3.078, 11.777], [6.426, 0.661, 8.466], [5.546, 0.534, 9.789], [8.898, 2.233, 14.007], [10.016, 9.482, 6.456], [9.395, 3.806, 5.391], [10.01, 2.312, 9.639], [10.476, 2.475, 14.302], [5.15, 9.725, 12.034], [0.58, 0.2, 6.272], [6.418, 1.643, 12.003], [1.262, 1.297, 7.275], [8.175, 3.65, 7.704], [7.003, 2.709, 5.465], [7.652, 3.304, 10.271], [4.735, 5.29, 10.429], [0.353, 3.848, 6.115], [1.536, 0.612, 8.704], [5.041, 6.431, 7.183], [3.847, 1.389, 11.563], [3.737, 4.37, 6.345], [2.115, 7.538, 11.217], [5.783, 1.675, 5.774], [3.136, 2.977, 5.78], [8.437, 3.146, 12.79], [4.432, 2.27, 5.047], [2.48, 10.677, 13.56], [7.929, 3.869, 6.118], [3.334, 5.971, 9.988], [0.405, 0.943, 9.932], [6.676, 9.743, 7.731], [6.801, 7.912, 5.989], [5.627, 1.62, 7.409], [6.175, 0.134, 5.332], [5.536, 6.984, 12.36], [0.434, 5.36, 6.732], [0.163, 8.031, 6.039], [10.305, 8.631, 9.392], [10.014, 10.169, 10.198], [4.844, 0.809, 15.305], [3.476, 7.608, 10.265], [0.928, 6.899, 6.945], [2.892, 5.455, 8.522], [7.207, 5.324, 6.007], [5.27, 0.7, 11.344], [1.542, 2.827, 14.536], [2.359, 2.716, 13.17], [2.301, 7.97, 12.822], [6.496, 0.853, 16.163], [1.766, 0.301, 21.794], [10.511, 8.406, 23.804], [5.673, 0.472, 18.088], [8.645, 3.874, 17.051], [3.514, 1.718, 22.277], [8.78, 5.412, 18.548], [10.594, 1.366, 20.228], [7.015, 0.348, 23.749], [5.118, 8.045, 18.482], [10.512, 6.966, 22.28], [9.904, 5.278, 16.176], [3.619, 1.9, 20.043], [9.306, 4.372, 20.037], [5.262, 8.081, 21.99], [3.343, 9.673, 19.706], [1.462, 10.252, 19.815], [10.387, 2.81, 16.892], [5.263, 9.554, 23.379], [8.774, 5.552, 21.795], [3.513, 0.349, 23.75], [8.76, 8.078, 21.993], [2.334, 3.073, 18.827], [10.682, 10.184, 15.382], [1.754, 4.739, 17.687], [7.009, 8.407, 23.807], [5.263, 2.832, 21.987], [7.014, 5.597, 23.749], [5.263, 4.304, 23.378], [1.805, 5.931, 19.486], [6.985, 6.867, 20.191], [10.516, 5.598, 23.754], [3.513, 5.599, 23.752], [3.514, 8.408, 23.805], [8.774, 0.301, 21.795], [1.765, 5.551, 21.795], [10.515, 0.346, 23.752], [8.712, 7.784, 19.422], [0.706, 4.067, 19.797], [8.763, 2.83, 21.992], [3.421, 6.958, 20.224], [5.504, 7.748, 15.766], [6.515, 2.786, 17.215], [1.762, 8.079, 21.994], [2.081, 1.724, 15.63], [5.14, 6.053, 19.582], [3.512, 6.969, 22.279], [7.011, 6.968, 22.28], [1.763, 9.554, 23.38], [6.01, 4.297, 19.162], [8.71, 2.857, 18.911], [10.192, 9.314, 19.593], [5.268, 0.305, 21.794], [10.515, 3.157, 23.802], [8.764, 9.553, 23.379], [7.011, 3.158, 23.803], [1.766, 2.829, 21.99], [1.766, 4.303, 23.379], [8.765, 0.667, 19.547], [3.515, 3.157, 23.804], [6.945, 1.548, 20.203], [5.434, 2.408, 19.152], [7.012, 1.72, 22.279], [10.436, 6.689, 20.168], [7.446, 9.615, 15.572], [8.766, 4.303, 23.379], [5.351, 9.648, 19.572], [7.03, 5.364, 16.378], [3.752, 7.799, 16.745], [10.514, 1.716, 22.278], [5.264, 5.554, 21.793], [4.032, 3.047, 17.649], [3.305, 0.403, 15.083], [1.448, 8.96, 14.169], [8.615, 9.305, 13.896], [0.347, 1.013, 16.701], [0.805, 7.521, 15.249], [8.456, 7.438, 14.63], [1.612, 0.894, 18.143], [5.307, 4.313, 16.759], [8.247, 7.836, 17.54], [7.299, 7.341, 16.033], [10.329, 9.022, 13.171], [1.144, 5.917, 16.235], [7.502, 9.46, 19.695], [3.063, 6.39, 15.491], [2.92, 9.361, 15.687], [0.961, 8.418, 10.658], [4.53, 5.814, 17.598], [9.234, 0.501, 17.611], [1.881, 7.187, 17.746], [4.572, 4.268, 15.105], [3.317, 4.537, 19.739], [3.276, 5.024, 14.859], [7.443, 8.838, 12.588], [8.068, 2.471, 15.423], [6.158, 4.255, 12.303]]}, "run_times": ["melt and quench of 2 cells with the learned potential PET-MAD, 64 runs (169 atoms): 2,091 to 5,476 s each on 4 vCPUs (AMD EPYC, Intel Xeon).", "r²SCAN relaxation, 128 runs (169 atoms): 141 to 1,250 s each on 16 vCPUs (AMD EPYC, Intel Xeon).", "HSE06 single point, 4 runs (169 atoms): 439 to 1,078 s each on 16 vCPUs (AMD EPYC, Intel Xeon)."]}